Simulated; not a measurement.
{"formula": "W2NiB2", "space_group": "Immm", "property": "surface energy and work function", "of": {"face": "(0 0 1)", "terminations": ["NiB2, with W at 1.42 Å beneath it as cut", "W, with W at 0.70 Å beneath it as cut"]}, "method": {"name": "r²SCAN on a slab", "program": "dft", "known_error": "In our r²SCAN tests, work functions were 0.2 eV too low on average and up to 0.7 (37 faces of 16 crystals), and five elements' mean surface energies within 21% of measurement; compounds' are untested."}, "notes": ["The slab has no spin, so any moment that Ni would take up at the face is left out.", "The surface stress is rough: in our test on one face of a metal, it went from 0.8 to 1.9 N/m with the mesh and the thickness.", "The cut breaks 41.4 W–B (2.33 to 2.51 Å), 27.6 W–Ni (2.65 to 2.68 Å) and 6.9 W–W (2.83 Å) bonds per nm², for the two new faces together.", "The slab's two sides differ, so its energy and stress are their means, and any pair of numbers is in the order of the terminations.", "The slab is bare and stoichiometric. A learned potential (PET-OMat) chose its cut and starting positions, from which r²SCAN relaxed it, with its middle held. A reconstruction may have been missed, and no other thickness was tried.", "The values leave out spin–orbit coupling."], "structure": {"cell": {"a": 3.19, "b": 4.543, "c": 7.061}, "sites": [["W", "4i", 0, 0, 0.2993], ["Ni", "2b", 0, 0.5, 0.5], ["B", "4g", 0, 0.296, 0]], "relaxed_in": "r²SCAN", "starting_structure": "a calculated one from the Materials Project", "slab": {"atoms": 20, "thickness_A": 14.1, "surface_cell": {"a": 3.19, "b": 4.54, "gamma": 90.0}}}, "values": {"mean_surface_energy_J_per_m2": 3.74, "work_function_eV": [5.21, 4.82], "mean_tensile_surface_stress_averaged_over_directions_N_per_m": 3.7, "outer_atoms_move_out_from_slab_middle_A": [{"B": -0.17, "Ni": -0.06}, {"W": -0.13}]}, "ground_state": {"method": "r²SCAN", "program": "dft", "energy_above_hull_meV_per_atom": 0, "magnetic_order": "none"}, "notes_on_the_results": {"notes": ["The remaining notes are on the crystal's structure and ground state.", "Spin–orbit coupling takes the ground state's density of states at the Fermi level from 0.29 to 0.21 per eV per atom."]}, "run_times": {"this_property": ["The learned potential PET-OMat, first guess at the structure, which DFT may not use (5 atoms): 8 s on 4 vCPUs (AMD EPYC).", "The learned potential PET-OMat, screening and relaxations of candidate slabs, 3 runs (at most 112 atoms): from 26 s (1 face) to 2.0 min (12 faces) on 16 vCPUs, summing to 3.0 min.", "r²SCAN relaxation in a fixed cell, 4 runs (cell with vacuum): from 25 s (20 atoms, 96 k-points, 5 steps) to 46 s (40 atoms, 60 k-points, 6 steps) on 16 vCPUs (AMD EPYC), summing to 2.6 min.", "r²SCAN single point, 6 runs: from 8 s (5 atoms, 17×17×17 k-mesh) to 53 s (20 atoms, 289 k-points, cell with vacuum) on 16 vCPUs (AMD EPYC), summing to 3.1 min.", "r²SCAN single point, 2 runs (5 atoms): 48 s (3,876 k-points) and 66 s (4,030 k-points) on 4 vCPUs (AMD EPYC).", "Together these used 2.5 vCPU-hours.", "These runs were for 4 cuts of its faces together."]}}